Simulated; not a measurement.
{"formula": "Mn2AsTe2", "space_group": "R-3m", "property": "one free layer's structure and bands, and the energy to peel it off the crystal", "method": {"name": "r²SCAN+rVV10", "program": "dft", "known_error": "Layers with moments or a Hubbard U are all but untested against measurement, and in our tests of r²SCAN+rVV10 on others its exfoliation energies lay within the wide scatter of measurements for three crystals and 35% under the one measurement for a fourth, and of gapless layers only graphene has been compared, whose work function it put 0.3 eV too low."}, "notes": ["Energies are for each Å² that the layer has in the crystal.", "The layer's values leave out spin–orbit coupling.", "The free layer keeps the order of spins that it has within the crystal, and no other was tried.", "r²SCAN can give a metal moments that the real one lacks, so the layer's may be false, and so may the bands that it has with them.", "The shortest contact between the crystal's layers is Te–Te.", "The layer was relaxed with about 14 Å of vacuum between its images, keeping its symmetry, and wasn't tested for distortions or unstable vibrations. Its cell is converged to about 0.3% by its stress, with any steps made between relaxations in fixed cells.", "The space group and the ground state are the bulk crystal's, as are the sizes of the errors in the later notes, though their warnings about the method hold for the layer too.", "The remaining notes are on the crystal's structure and ground state.", "r²SCAN+rVV10 can give a metal moments that are too large, or that the real one lacks, and can choose the wrong order.", "r²SCAN's large moments on Mn made several metals' volumes over 5% too large in our tests."], "structure": {"free_layer": {"layer_group_in_its_standard_setting": "p-3m1", "cell": {"a": 3.725, "b": 3.725, "gamma": 120.0}, "columns": ["element", "x", "y", "height_Å", "moment_within_its_sphere_μB"], "atoms": [["Mn", 0.6667, 0.3333, -1.494, 3.83], ["Mn", 0.3333, 0.6667, 1.494, 3.83], ["As", 0.0, 0.0, 0.0, -0.2], ["Te", 0.3333, 0.6667, -3.139, -0.18], ["Te", 0.6667, 0.3333, 3.139, -0.18]], "relaxed_in": "r²SCAN+rVV10"}, "bulk_crystal": {"cell": {"a": 3.801, "c": 27.44}, "sites": [["Mn", "6c", 0, 0, 0.3863], ["As", "3a", 0, 0, 0], ["Te", "6c", 0, 0, 0.2228]], "relaxed_in": "r²SCAN+rVV10", "starting_structure": "a calculated one from the Alexandria database"}}, "values": {"exfoliation_energy_meV_per_Å2": 24.3, "exfoliation_energy_meV_per_atom": 61, "layer_band_gap_eV": 0.0, "layer_states_at_fermi_level_per_eV_per_atom": 0.38, "layer_work_function_eV": 5.2, "layer_magnetic_order": "ferromagnetic", "layer_net_moment_μB_per_formula_unit": 7.21, "layer_thickness_between_outermost_nuclei_Å": 6.28, "layer_strain_when_freed_percent": -2.0, "layer_spacing_in_the_crystal_Å": 9.15, "shortest_contact_between_layers_Å": 3.78}, "ground_state": {"method": "r²SCAN+rVV10", "program": "dft", "energy_above_hull_meV_per_atom": 68, "magnetic_order": "ferromagnetic"}, "run_times": {"this_property": ["r²SCAN+rVV10 single point, 5 runs (5 atoms, 1,800 k-points, spin-polarised): 8 to 29 s each on 16 vCPUs (AMD EPYC), summing to 93 s.", "r²SCAN+rVV10 single point, 2 runs (5 atoms, 225 k-points, spin-polarised, cell with vacuum): 12 s each on 4 vCPUs (AMD EPYC).", "r²SCAN+rVV10 relaxation in a fixed cell, 3 runs (5 atoms, 225 k-points, spin-polarised, cell with vacuum): from 8 s (4 steps) to 18 s (3 steps) on 16 vCPUs, summing to 39 s.", "r²SCAN+rVV10 single point with band energies (5 atoms, 225 k-points, bands at 115 k-points, spin-polarised, cell with vacuum): 10 s on 16 vCPUs (AMD EPYC).", "Together these used 39 vCPU-minutes."]}}